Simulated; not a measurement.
{"formula": "BaYbAgS3", "space_group": "C2/m", "property": "band gap", "method": {"name": "HSE06, without phonons or spin–orbit coupling", "program": "dft", "known_error": "We have no test on such magnets, and in our tests on 44 magnetic insulators of 3d metals HSE06 missed the measured gap by 0.7 eV on average."}, "notes": ["Whether the gap is direct is judged in the zone of the magnetic cell, which is twice as large as the crystal's primitive cell and folds its bands.", "HSE06 with spin–orbit coupling isn't set up here for magnets.", "Spin–orbit coupling, which is left out, splits a partly filled f shell, and may change this gap markedly.", "The remaining notes are on the crystal's structure and ground state.", "r²SCAN binds trivalent Yb too weakly, by about 0.6 eV for each Yb atom beyond its usual error, and divalent YbCl₂ by 0.4, in our tests against measurement. It also puts Yb's filled 4f levels too high, which narrows the gap of a compound of divalent Yb or closes it.", "r²SCAN can give a metal moments that are too large, or that the real one lacks, and can choose the wrong order."], "caution": "The crystal's structure or ground state is in some doubt; see the notes after the results.", "values": {"band_gap_eV": 0.92, "gap_type": "indirect", "least_direct_gap_eV": 1.03, "band_gap_with_spin_orbit_eV": null, "sizes_of_the_largest_moments_within_atomic_spheres_μB": {"Yb": 0.96}}, "structure": {"cell": {"a": 17.253, "b": 4.065, "c": 8.585, "beta": 104.03}, "sites": [["Ag", "4i", 0.007, 0, 0.7042], ["Ba", "4i", 0.3618, 0, 0.9319], ["Yb", "4i", 0.3352, 0, 0.4196], ["S", "2a", 0, 0, 0], ["S", "2d", 0, 0.5, 0.5], ["S", "4i", 0.1711, 0, 0.7981], ["S", "4i", 0.1708, 0, 0.3678]], "relaxed_in": "r²SCAN", "starting_structure": "a guess, made by putting other elements into another crystal's structure, and relaxing or resizing it with learned potentials"}, "ground_state": {"method": "r²SCAN", "program": "dft", "energy_above_hull_meV_per_atom": 0, "band_gap_eV": 0.0, "band_gap_with_spin_orbit_eV": 0.0, "magnetic_order": "antiferromagnetic", "kind_of_order_is_decided_in_this_method": false}, "notes_on_the_results": {"notes": ["The structure was relaxed as a metal's, since r²SCAN leaves it no gap.", "The remaining notes are on the crystal's structure and ground state.", "The magnetic order is undecided, since the lowest states are too close to rank with confidence.", "With an open 4f shell on Yb, the crystal may really have a gap: in our tests r²SCAN left none in NaYbS₂, to which HSE06 gave 2.2 eV."]}, "run_times": {"this_property": ["HSE06 single point with band energies, 2 runs (24 atoms, 24 k-points, bands at 5 k-points, spin-polarised): 27 to 39 min each on 32 vCPUs (AMD EPYC).", "PBEsol+U single point (24 atoms, 5 k-points, spin-polarised): 45 s on 4 vCPUs (Intel Xeon).", "HSE06 single point (24 atoms, 24 k-points, spin-polarised): 23 min on 32 vCPUs (AMD EPYC).", "Together these used 48 vCPU-hours."]}}